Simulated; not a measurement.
{"formula": "Hg3ZrSe2Cl6", "space_group": "P-3m1", "property": "Bader charges", "method": {"name": "r²SCAN+rVV10, with Bader's analysis of the density", "program": "our DFT code", "known_error": "In our tests on over 100 crystals, our DFT code's and VASP's mean charges of an element differed by 0.01 e in the median, and by about 0.3 e at most, in perchlorates, where our DFT code's match a calculation with all the electrons."}, "notes": ["A Bader charge is not an oxidation state: in a salt it's usually smaller, and in an alloy it also counts how the atoms share the space.", "Our own script averages the atoms' charges, and gives any maximum of the density on a bond between two like atoms of a non-metal or metalloid to those atoms.", "The values leave out spin–orbit coupling.", "The remaining notes are on the crystal's structure and ground state.", "The gap of a halide in r²SCAN+rVV10 is typically 25 to 35% too narrow, by our tests."], "structure": {"cell": {"a": 7.59, "c": 6.862}, "sites": [["Hg", "3e", 0.5, 0, 0], ["Zr", "1b", 0, 0, 0.5], ["Se", "2d", "1/3", "2/3", 0.1825], ["Cl", "6i", 0.1553, 0.8447, 0.703]], "relaxed_in": "r²SCAN+rVV10", "starting_structure": "a calculated one from the Alexandria database"}, "values": {"mean_charges_e": {"Hg": 0.59, "Zr": 2.45, "Se": -0.15, "Cl": -0.65}, "mean_basin_volumes_Å3": {"Hg": 24.0, "Zr": 11.7, "Se": 30.9, "Cl": 31.9}}, "ground_state": {"method": "r²SCAN+rVV10", "program": "our DFT code", "energy_above_hull_meV_per_atom": 11, "magnetic_order": "none"}, "notes_on_the_results": {"notes": ["The remaining notes are on the crystal's structure and ground state.", "The crystal lies 11 meV per atom above another structure of this formula, a measured one (COD 1534933) in space group P2_1/c."]}, "run_times": {"this_property": ["Our DFT code, r²SCAN+rVV10 single point with Bader charges (12 atoms, 150 k-points): 49 s on 4 vCPUs (Intel Xeon)."]}}